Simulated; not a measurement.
{"formula": "Y4ZnIn3", "space_group": "P4/mmm", "property": "plasma frequency and Fermi velocity", "method": {"name": "r²SCAN", "program": "The DFT code and BoltzTraP2 26.3.1", "known_error": "In our tests on 28 metals, its plasma frequencies missed the measured ones by 13% in the median and were mostly too high, most of all in the magnets Fe and FeSn, at 1.7 and 2.6 times the measured."}, "notes": ["BoltzTraP2 interpolated the bands from 266 irreducible k-points. The sums over the Fermi surface are at 300 K, without spin–orbit coupling. The plasma frequency is Drude's, unscreened. All electrons are taken to have one mean free path λ, which isn't calculated. Correlations that make electrons heavier are left out."], "structure": {"cell": {"a": 3.622, "c": 15.507}, "sites": [["Y", "2g", 0, 0, 0.1108], ["Y", "2g", 0, 0, 0.3693], ["Zn", "1c", 0.5, 0.5, 0], ["In", "1d", 0.5, 0.5, 0.5], ["In", "2h", 0.5, 0.5, 0.2382]], "relaxed_in": "r²SCAN", "starting_structure": "a calculated one from the Alexandria database"}, "values": {"plasma_frequency_eV": 3.11, "rms_fermi_velocity_1e5_m_per_s": 4.52, "resistivity_times_mean_free_path_1e-16_ohm_m2": 27.8, "lowest_plasma_frequency_eV": 2.56, "highest_plasma_frequency_eV": 3.35, "resistivity_times_mean_free_path_along_best_axis_1e-16_ohm_m2": 25.5, "resistivity_times_mean_free_path_along_worst_axis_1e-16_ohm_m2": 33.8}, "ground_state": {"method": "r²SCAN", "program": "dft", "energy_above_hull_meV_per_atom": 27, "magnetic_order": "none"}, "notes_on_the_results": {"notes": ["The plasma frequency is 3.35 eV in the ab plane and 2.56 along c, with a root mean square of 3.11. On their own k-mesh, these sums have 0.46 states per eV and atom at the Fermi level.", "The resistivity times λ is 25.5 × 10⁻¹⁶ Ω m² in the ab plane and 33.8 along c, with a harmonic mean of 27.8."]}, "run_times": {"this_property": ["r²SCAN single point with band energies, 2 runs (8 atoms, 256 k-points): 16 s (bands at 56 k-points) and 17 s (bands at 110 k-points) on 4 vCPUs (AMD EPYC).", "r²SCAN single point with band energies, 3 runs (8 atoms, 256 k-points): from 7 s (bands at 266 k-points) to 12 s (bands at 320 k-points) on 16 vCPUs (AMD EPYC), summing to 30 s.", "BoltzTraP2, band interpolation and Boltzmann transport, 3 runs (8 atoms): from 6 s (8 bands, 56 irreducible k-points) to 13 s (10 bands, 266 irreducible k-points) on 4 vCPUs (AMD EPYC), summing to 25 s.", "Together these used 12 vCPU-minutes."]}}